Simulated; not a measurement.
{"step": "Cu(acac)2* → Cu(acac)* + acac*", "covered_by": "CH3CH(CH2)CH3*, 3 in the cell, or 1.6 a nm²", "abbreviations": {"CH3CH(CH2)CH3": "isobutyl, C4H9", "acac": "acetylacetonate, C5H7O2"}, "face": "θ-CuAl₂(001)", "about": "Part of a network of reactions for the thermal atomic layer deposition of CuAl2 on itself. The slab was cut from the crystal at rev-vdW-DF2's lattice (a = 6.044, c = 4.870 Å), and is 7.1 Å thick, with its lowest 55% of atoms held and Al outermost. In rev-vdW-DF2 it had the lowest surface energy of 29 endings of 9 low-index faces that aren't polar, each in its smallest cell, at chemical potentials midway between those of the film's equilibria with its two neighbouring solids. In rev-vdW-DF2's tests of this slab with Cl, CO and an adatom, a finer k-mesh than the energies' moved an energy of adsorption by up to 0.07 eV (5.8%), a wider cell (where the site was the same) by 0.02 eV (1.8%), and more held layers by 0.10 eV (8.0%), where the percentages are of those energies' mean size. The film is taken to be this form of the crystal, though it may grow in another, or be amorphous.", "method": "Plane-wave PAW DFT in our DFT code. rev-vdW-DF2 made the structures and vibrations, from starts that learned potentials proposed, and r²SCAN+rVV10, optB88-vdW and RPBE are single points on those structures. optB88-vdW is close kin to rev-vdW-DF2, so their agreement shows little. RPBE has no dispersion, so it binds large fragments too weakly, to the slab and to each other. A star marks what is adsorbed. Energies are electronic, with no zero-point energy unless they say so. PET-MAD ran with D3 dispersion. The slab is Al80Cu30, with its lowest 60 atoms held, in a cell of 1.83 nm² by 25 Å, with a dipole correction. Its k-mesh is 2×2 shifted for structures and 3×3 for energies, which are extrapolated from a Gaussian smearing of 0.2 eV. Each energy had a search for lower electronic states. rev-vdW-DF2's also tested for a magnet, and the other methods have spin only where it found one. In a bond or a structure the slab's atoms are marked (s) and the layer's (l), and z is from the slab's highest atom under the layer alone. Atoms count as bonded within 1.22 times the sum of their covalent radii plus 0.1 Å, and hollows of different stacking aren't told apart. Wavenumbers are with the slab held still, so by the reduced mass the stretch of a bond to one of its atoms is too low, by up to about half where that atom is much the lighter. The layer is held still too, so the stretch of a heavy atom's bond to one of its light atoms can be several times too low. The layer's copies are spectators, and whatever the equation names is added to them. Every structure has that same count, which stay whole on the slab but are arranged anew, and its energy is taken against the layer alone, as its own search arranged it, which needn't be the lowest way. What is added can squeeze the spectators into the rest of a small cell, which can cost more than on a wide face at this coverage. Only a metal atom that is added, bare or in a complex, may bond to spectators, and not if one of its ligands is their like. Any other bond to one counts as another species, and so as another step. Whether such a layer would form, or last at a process's temperature, isn't tested here. Each reactant and product is at its lowest found, in a cell of its own with the whole layer. But Cu(acac)2* was sought by landing the free molecule, so a lower form may lie behind a barrier. A path may pass through such a form, and the values still count from the given one.", "the_layer_alone_in_rev-vdW-DF2": {"copies_by_their_bonds": {"C to 1 Al": 3}}, "search": "The learned potential PET-MAD began 32 scans, tried tops in 64 further arrangements of the spectators, and refined the lowest. Another search began from a low pose of Cu(acac)2* that DFT had relaxed. DFT tried only the lowest few paths, and a lower one may exist. Moves between sites, of the spectators too, are taken to be faster than the step.", "known_errors": ["Against 15 barriers of small molecules on Ru, Rh, Ir and NiAl, derived from measurements (three are those of functionals that match molecular beams, one of them RPBE), the mean absolute error was 0.41 eV (46% of the mean size) in rev-vdW-DF2, 0.50 (55%) in r²SCAN+rVV10, 0.35 (39%) in optB88-vdW and 0.16 (18%) in RPBE. On average rev-vdW-DF2 put the 7 from the gas 0.56 eV (77%) too low, the 5 splittings on the surface 0.29 eV (31%) too low and the 3 recombinations 0.28 eV (22%) too high. In rev-vdW-DF2, 29 differences between them of over 0.2 eV (0.87 on average) were 58% off, and 86% had the right sign. So rev-vdW-DF2 missed our pass mark (0.2 eV and 25%, with differences under 50% off and 85% right in sign). RPBE met it. Trends between faces are barely tested. No measured case had a halogen, a precursor or a large ligand, or was on Mo or a silicide.", "In all 26 whole reactions that were checked against tabulated enthalpies (of metal halides, carbonyls and RuO₄), all four methods put the way from the gaseous precursor to the film too far uphill, by a mean 1.6 to 1.9 eV a molecule (47% to 57% of the mean size). Their spread doesn't show this error, and how it's shared among the steps is unknown.", "That check is of clean faces. Among spectators only two values were checked, water's binding among O on Ru and CO's barrier to burning among O on Rh (with 0.44 of a layer, against the measured 0.5), and the mean absolute error was 0.18 eV (20% of the mean size) in rev-vdW-DF2, 0.33 (37%) in r²SCAN+rVV10, 0.18 (21%) in optB88-vdW and 0.27 (30%) in RPBE. These are too few for a pass.", "A lower arrangement may exist. A fragment that is no step's reactant has seldom had such a start.", "Of 161 random states and tops on covered faces, a search twice as long from another seed found one lower by over 0.1 eV for 29 (18%), by 1.12 eV at most, and only a higher one for 25. It found one for 1 of the 2 that had none.", "In 14 random cases with no spin in the narrower cells, VASP's r²SCAN+rVV10 gave the saddles' heights over their two ends within 0.008 eV of this program's on average (1.0% of their mean size), and 0.04 eV at worst."], "outcome": "The top is a saddle that was converged on DFT's forces, with a negative curvature along its mode. DFT relaxations from its two sides gave the structures before and after it. Those could stop at 0.05 eV/Å, so either may be a shelf and no true minimum. The Cu–O distance is already 2.26 Å in the minimum before this saddle, as such a bond is stretched in the reactant too.", "top_above_the_reactants_eV": {"covered": {"rev-vdW-DF2": 0.04, "r²SCAN+rVV10": 0.04, "optB88-vdW": 0.04, "RPBE": 0.05, "range": "0.01 eV, of values near zero (0.00 eV without RPBE)"}}, "top_above_the_free_molecule_eV": {"covered": {"rev-vdW-DF2": -4.89, "r²SCAN+rVV10": -4.98, "optB88-vdW": -5.36, "RPBE": -2.03, "range": "3.33 eV, 77% of their mean size (0.47 eV without RPBE)", "signs": "agree"}, "clean": {"rev-vdW-DF2": -4.19, "r²SCAN+rVV10": -4.18, "optB88-vdW": -4.51, "RPBE": -1.93}}, "rise_of_the_top_from_the_clean_face_eV": {"rev-vdW-DF2": -0.7, "r²SCAN+rVV10": -0.79, "optB88-vdW": -0.85, "RPBE": -0.09, "range": "0.76 eV, 125% of their mean size (0.15 eV without RPBE)", "signs": "agree"}, "entrance": "PET-MAD pressed the molecule through the layer onto the slab and lifted it off in several ways, and DFT relaxed only the highest point of the lowest one or two, with the height of its centre held and springs that keep its bonds from stretching far, which can raise it. A point whose layer then moved by over 0.8 Å is passed over, so the easiest way in may be lower. It lay 5.7 Å from the slab, and at -0.22 eV against the free molecule in rev-vdW-DF2. So no clear barrier over the gas was seen, but the potential may hide one further in. The layer moved by up to 0.5 Å in that relaxation, so a point further in may lie higher.", "rates": {"about": "By transition-state theory, at kT/h over the highest in free energy of the top and the two sides, with no tunnelling, diffusion or count of equivalent paths. Where two fragments meet, a constant is per site, and is to be multiplied by both coverages. The adsorbate's atoms vibrate harmonically on a rigid slab, with imaginary modes and those under 50 cm⁻¹ raised to that, which understates the entropy of what is loosely bound. They leave out the layer's own vibrations and the entropy of its arrangements. The products apart have no energy here, so no rise to them is counted.", "°C": [200, 300, 400], "forward": {"rev-vdW-DF2_zero_point_change_to_the_top_eV": -0.01, "rev-vdW-DF2_prefactor_over_the_top_at_300_°C_per_s": "2.6e+12", "log10_rate_constant_per_s": {"rev-vdW-DF2": [12.0, 12.1, 12.2], "r²SCAN+rVV10": [12.1, 12.2, 12.2], "optB88-vdW": [12.0, 12.1, 12.2], "RPBE": [12.0, 12.1, 12.1], "range": [0.1, 0.1, 0.1], "range_without_RPBE": [0.1, 0.1, 0.0]}}, "from_the_gas": {"about": "Of an ideal gas that is trapped at every collision, and then either leaves or takes this step, on 15 sites a nm². It assumes a free way to where the path begins, which may be a ready hole in the layer, so the real chance may be orders of magnitude lower.", "collisions_per_site_and_s_at_10_Pa": [5000.0, 4500.0, 4200.0], "log10_chance_per_collision_if_the_way_in_is_free": {"rev-vdW-DF2": [0.0, 0.0, 0.0], "r²SCAN+rVV10": [0.0, 0.0, 0.0], "optB88-vdW": [0.0, 0.0, 0.0], "RPBE": [0.0, 0.0, 0.0], "range": [0.0, 0.0, 0.0], "range_without_RPBE": [0.0, 0.0, 0.0]}}}, "in_rev-vdW-DF2": {"apart": {"Cu(acac)2*": "Cu to 4 Al and 1 Cu; O to 1 Al (×3); C to 1 Al; O to 2 Al"}, "along_the_path": {"before": {"eV_against_the_top_on_the_structures_mesh": -0.04, "parting_Cu1–O29_Å": 2.26, "bonded": "Cu to 4 Al and 1 Cu; O to 1 Al (×3); C to 1 Al; O to 2 Al"}, "top": {"eV_against_the_top_on_the_structures_mesh": 0.0, "parting_Cu1–O29_Å": 2.29, "bonded": "Cu to 4 Al and 1 Cu; O to 1 Al (×3); C to 1 Al; O to 2 Al"}, "after": {"eV_against_the_top_on_the_structures_mesh": -0.29, "parting_Cu1–O29_Å": 3.08, "bonded": "Cu to 2 Al and 1 Cu; O to 1 Al (×3); C to 1 Al; O to 2 Al"}}, "at_the_top": {"bonds_to_the_slab_Å": {"Cu1–Cu(s)": [2.34], "Cu1–Al(s)": [2.44, 2.63, 2.75, 2.96], "O7–Al(s)": [1.85], "C10–Al(s)": [2.08], "O15–Al(s)": [1.88, 1.89], "O21–Al(s)": [1.82], "O29–Al(s)": [1.87]}, "own_bonds_Å": {"C2–C6": 1.5, "Cu1–O7": 2.13, "C6–O7": 1.38, "C6–C8": 1.36, "C8–C10": 1.48, "C10–C11": 1.53, "C10–O15": 1.49, "C16–C20": 1.5, "C20–O21": 1.29, "C20–C22": 1.41, "C22–C24": 1.4, "C24–C25": 1.5, "C24–O29": 1.31}, "bader_charge_e": -3.65, "bader_charges_e": {"Cu1": -0.14, "C2": 0.03, "C6": 0.44, "O7": -1.3, "C8": -0.05, "C10": -0.14, "C11": 0.01, "O15": -1.42, "C16": 0.01, "C20": 0.73, "O21": -1.36, "C22": -0.03, "C24": 0.67, "C25": 0.02, "O29": -1.34}, "work_function_eV": {"the_layer_alone": 4.09, "with_it": 3.56}, "wavenumbers_cm-1": "40i 50 61 69 84 89 92 105 124 133 151 153 166 175 178 187 196 219 219 228 246 261 284 289 330 362 398 422 470 484 497 501 531 581 611 617 712 746 788 805 870 917 930 937 974 990 1002 1003 1006 1007 1018 1048 1148 1155 1175 1250 1290 1330 1337 1340 1347 1360 1387 1406 1408 1415 1415 1424 1425 1433 1454 1518 1581 2897 2908 2923 2936 2957 2974 2975 2990 2993 3033 3041 3042 3066 3111", "to_the_nearest_spectators_Å": ["H23–H(l) 2.45", "H19–H(l) 2.54", "O15–H(l) 2.69"], "structure_Å": "Cu1 0.00 0.00 0.82; C2 -0.48 0.50 3.88; H3 0.19 1.20 4.41; H4 -1.29 0.21 4.56; H5 0.08 -0.42 3.64; C6 -1.07 1.15 2.66; O7 -1.82 0.27 1.89; C8 -0.95 2.48 2.40; H9 -0.28 3.04 3.05; C10 -1.74 3.31 1.46; C11 -2.44 4.40 2.28; H12 -3.04 5.07 1.64; H13 -3.10 3.95 3.04; H14 -1.69 5.02 2.80; O15 -2.80 2.48 0.82; C16 -1.55 -4.17 3.00; H17 -1.18 -4.69 3.90; H18 -1.78 -4.92 2.21; H19 -2.50 -3.67 3.23; C20 -0.58 -3.18 2.46; O21 -0.96 -2.50 1.43; C22 0.68 -2.98 3.07; H23 0.86 -3.54 3.99; C24 1.70 -2.14 2.64; C25 2.98 -2.00 3.40; H26 3.82 -2.31 2.75; H27 3.15 -0.94 3.64; H28 2.99 -2.61 4.31; O29 1.64 -1.44 1.53; Cu(s) -0.16 -0.42 -1.48; Al(s) -2.46 0.72 0.22; Al(s) 1.47 1.43 -0.50; Al(s) -1.54 -2.28 -0.28; Al(s) 1.71 -1.84 -0.30; Al(s) -0.82 4.12 -0.22; Al(s) -4.04 3.20 -0.40; H(l) 2.05 -5.67 3.70; H(l) -4.77 -3.99 2.12; H(l) -5.13 1.97 2.05"}}, "notes": ["On the clean face, the Cu–O distance is already 2.24 Å in the minimum before the saddle, which is past what counts as a bond. ", "The two faces' tops are bound in unlike ways, so their difference includes a change of path."], "doubts": ["Some of these results are doubtful; see the notes after them."], "notes_on_the_results": {"doubts": ["Cu(acac)2*, with the layer, moves an atom of the slab by about 0.93 Å, so it doesn't simply lie on the face as that was cut.", "In rev-vdW-DF2 2 of 6 starts of Cu(acac)2* didn't stay as they were. The lowest of those became Cu(acac)* + acac*, 0.31 eV above the given state, which may be short-lived.", "On PET-MAD 16 of 56 starts of Cu(acac)2* broke up, so it may split where it reaches the slab, as most of those starts put it in a ready hole in the layer. Its state is only the lowest that stayed whole.", "The top, with the layer, moves an atom of the slab by about 0.9 Å, so it doesn't simply lie on the face as that was cut.", "The top is taken against the reactant's rearranged layer too.", "The clean face's top moves an atom of the slab by 0.88 Å, so it doesn't simply lie on the face as that was cut."]}, "run_times": ["a search for a fragment's layers with the learned potential PET-MAD (266 atoms): 10,090 s on 16 vCPUs (AMD EPYC).", "anneals by molecular dynamics, and relaxations with a learned potential, and not DFT (149 atoms): 92 s on one shared H100.", "relaxations with a learned potential, and not DFT (149 atoms): 2 s on one shared H100.", "rev-vdW-DF2 relaxation of a slab in our DFT code, 5 runs (149 atoms): 176 to 1,263 s each on 16 vCPUs (AMD EPYC, Intel Xeon).", "rev-vdW-DF2 single point on a slab in our DFT code, with a search for lower electronic states, 6 runs (149 to 178 atoms): 40 to 726 s each on 16 vCPUs (AMD EPYC, Intel Xeon).", "a search for a fragment's poses with the learned potential PET-MAD (139 atoms): 1,261 s on 16 vCPUs (AMD EPYC).", "a search for a step's saddles with the learned potential PET-MAD, 3 runs (139 to 178 atoms): 1,856 to 3,217 s each on 16 vCPUs (AMD EPYC, Intel Xeon).", "a search for a fragment's poses among spectators with the learned potential PET-MAD (178 atoms): 3,508 s on 16 vCPUs (Intel Xeon).", "rev-vdW-DF2 search for a saddle and its ends in our DFT code, with the learned potential PET-MAD choosing the steps, 2 runs (178 atoms): 3,354 to 6,623 s each on 16 vCPUs (Intel Xeon).", "r²SCAN+rVV10 single point on a slab in our DFT code, with a search for lower electronic states, 3 runs (149 to 178 atoms): 223 to 834 s each on 16 vCPUs (AMD EPYC, Intel Xeon).", "optB88-vdW single point on a slab in our DFT code, with a search for lower electronic states, 3 runs (149 to 178 atoms): 112 to 354 s each on 16 vCPUs (AMD EPYC, Intel Xeon).", "RPBE single point on a slab in our DFT code, with a search for lower electronic states, 3 runs (149 to 178 atoms): 55 to 217 s each on 16 vCPUs (AMD EPYC, Intel Xeon).", "rev-vdW-DF2 force constants of an adsorbate by finite differences in our DFT code, 5 runs (178 atoms): 917 to 4,401 s each on 16 vCPUs (AMD EPYC, Intel Xeon)."]}